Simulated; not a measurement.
{"formula": "Sc3SnB", "space_group": "Pm-3m", "property": "Mössbauer parameters", "of": {"nucleus": "119Sn"}, "method": {"name": "r²SCAN", "program": "dft", "known_error": "In our tests its isomer shifts missed 27 measured ones by 0.12 mm/s on average, and its splittings were typically a quarter off, and too large for tin(II)."}, "notes": ["The parameters are for atoms at rest.", "The isomer shift is against CaSnO₃ or SnO₂, from the density at the nucleus by a straight line that is fitted to measured shifts. How well it ranks similar crystals hasn't been tested.", "The values leave out spin–orbit coupling."], "caution": "The crystal's structure or ground state is in some doubt; see the notes after the results.", "structure": {"cell": {"a": 4.647}, "sites": [["Sc", "3c", 0, 0.5, 0.5], ["Sn", "1a", 0, 0, 0], ["B", "1b", 0.5, 0.5, 0.5]], "relaxed_in": "r²SCAN", "starting_structure": "a measured one from the Crystallography Open Database"}, "values": {"sites": {"Sn": {"isomer_shift_mm_per_s": 1.66, "quadrupole_splitting_mm_per_s": 0}}}, "ground_state": {"method": "r²SCAN", "program": "dft", "energy_above_hull_meV_per_atom": 0, "magnetic_order": "none"}, "notes_on_the_results": {"notes": ["By Löwdin's projections, Sn's valence shell holds 1.46 s and 3.53 p electrons. These counts move charge from anions to cations, so they compare only between sites with like neighbours, and to about 0.03 electron. In a few test crystals an s electron was worth about +3.6 mm/s of shift, and a p electron −0.4.", "The remaining notes are on the crystal's structure and ground state.", "Its volume ends 5% larger than in the measured structure from which it began, which is beyond the usual error."]}, "run_times": {"this_property": ["r²SCAN single point with electric field gradients, 2 runs (5 atoms): 6 s (2,048 k-points) and 8 s (4,000 k-points) on 4 vCPUs (AMD EPYC).", "r²SCAN single point (5 atoms, 864 k-points): 4 s on 4 vCPUs (AMD EPYC).", "Together these used 72 vCPU-seconds."]}}